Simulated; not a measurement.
{"formula": "Zr2NbAg", "space_group": "P4/mmm", "property": "relaxed structure and formation energy", "method": {"name": "r²SCAN", "program": "dft", "known_error": "On alloys and other crystals with few anions or none in our tests, it missed measured formation enthalpies by 0.05 eV per atom and volumes by 1.5% on average. Its competing phases and elements may have used any of our builds. Put on one zero, their energies agreed within 0.13 meV per atom in nine of ten, but about one magnetic run in fifty ended in another state."}, "notes": ["A learned potential took the relaxation's first steps, and DFT finished it. No distortion of lower symmetry was looked for, except any that an order of spins or orbitals brings, so the crystal may be unstable against one.", "The hull is built from a list of measured and predicted phases of these elements, in the same method. Most of those were relaxed by a learned potential and then loosely by DFT, which in a few left the potential's cell as it was.", "In our tests the cohesive energies of 22 transition metals missed by 0.4 eV per atom on average, and a compound carries its elements' errors in proportion.", "The states at the Fermi level are averaged over about 0.1 eV.", "The formation energy is relative to ω-Zr (lower in r²SCAN than its usual form), bcc Nb and fcc Ag.", "Our list of phases has no other structure of this formula, so none was compared."], "structure": {"cell": {"a": 3.433, "c": 6.88}, "sites": [["Zr", "2g", 0, 0, 0.2381], ["Nb", "1c", 0.5, 0.5, 0], ["Ag", "1d", 0.5, 0.5, 0.5]], "relaxed_in": "r²SCAN", "before_relaxation": {"source": "a calculated one from the Alexandria database", "space_group": "P4/mmm", "cell": {"a": 3.451, "c": 6.893}, "sites": [["Zr", "2g", 0, 0, 0.2376], ["Nb", "1c", 0.5, 0.5, 0], ["Ag", "1d", 0.5, 0.5, 0.5]]}}, "values": {"formation_energy_eV_per_atom": -0.007, "energy_above_hull_meV_per_atom": 66, "cohesive_energy_eV_per_atom": 5.18, "band_gap_eV": 0.0, "states_at_fermi_level_per_eV_per_atom": 0.97, "unenhanced_sommerfeld_coefficient_mJ_per_K2_per_mol_of_atoms": 2.29, "density_g_per_cm3": 7.85, "volume_Å3_per_atom": 20.27, "magnetic_order": "none", "dimensions_of_bonding": 3, "is_polar": false, "nearest_neighbours_Å": {"Zr–Nb": 2.93, "Zr–Ag": 3.02}, "neighbours": {"Zr": "4 Nb at 2.93 Å, 4 Ag at 3.02 Å and 6 Zr (1 at 3.28, 4 at 3.43 and 1 at 3.60 Å)", "Nb": "8 Zr at 2.93 Å, 4 Nb at 3.43 Å and 2 Ag at 3.44 Å", "Ag": "8 Zr at 3.02 Å, 4 Ag at 3.43 Å and 2 Nb at 3.44 Å"}, "lowest_mixture_of_other_formulas": [{"formula": "Zr2Ag", "space_group": "I4/mmm", "share_of_atoms": 0.75, "formation_energy_eV_per_atom": -0.097, "structure_is_from": "the Materials Project"}, {"formula": "Nb", "share_of_atoms": 0.25}], "energy_above_that_mixture_meV_per_atom": 66}, "notes_on_the_results": {"notes": ["No lower state came from starting with parallel or opposed spins."]}, "run_times": {"relaxation_and_ground_state": ["The learned potential PET-MAD, first guess at the structure, which DFT may not use (4 atoms): 10 s on 4 vCPUs (AMD EPYC).", "r²SCAN single point, 12 runs: from 3 s (4 atoms, 384 k-points, light settings) to 17 s (8 atoms, 196 k-points, spin-polarised, light settings) on 4 vCPUs, summing to 81 s.", "r²SCAN relaxation (4 atoms, 486 k-points, 6 steps): 7 s on 4 vCPUs (AMD EPYC).", "r²SCAN relaxation (4 atoms, 2,560 k-points, 6 steps): 15 s on 16 vCPUs (Intel Xeon).", "r²SCAN single point with band energies (4 atoms, 512 k-points, bands at 256 k-points): 15 s on 4 vCPUs (Intel Xeon).", "Together these used 12 vCPU-minutes."]}}